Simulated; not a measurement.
{"material": "amorphous GeO₂ on Si₃Ge", "family": "amorphous insulators on silicon, germanium and other cubic channels", "design": {"channel": "Si3Ge", "host": "Ge", "guest": null, "share": 0.3, "nitrogen": 0}, "what": "one periodic stack of amorphous GeO₂ and Si₃Ge(001), with two interfaces", "formula": "Ge67O102Si64", "method": "A stack is periodic, with two abrupt interfaces on Si₃Ge(001), and has no native oxide, interlayer, hydrogen or fixed charge. The insulator has just enough extra anions to take the electrons of the faces' cut bonds. The channel is an unstrained, ordered cell of eight atoms, and not a random alloy. The insulator was melted and quenched between the faces by the learned potential PET-MAD, with every mass set to 25 u, under restraints that keep the channel whole, its back bonds free of anions, the anions apart and the film unpolarised. Then r²SCAN relaxed it for up to about eight steps at one k-point, with the channel's inner planes held, and lined up the two sides by the potentials at their atoms. The insulator's edges are medians over 6 cells of the glass alone, which PET-MAD quenched and r²SCAN relaxed. They are from PBE0 with 1/ε∞ of exact exchange, in one snapshot of PET-MAD's zero-point and 300 K vibrations. The channel's edges are HSE06's at r²SCAN's lattice, with the valence edge raised as spin–orbit coupling raises r²SCAN's. The code is our DFT code, but for the channel's lattice and spin–orbit shift and the glass's ε∞, which are VASP's.", "check_against_measurements": {"summary": "This method failed its check, against internal photoemission from one group on 12 channels and photoemission from seven groups on silicon. Between channels, a change in the insulator's conduction edge over the channel's valence edge was 0.68 eV off (root mean square), where 0.5 was allowed and predicting no change gives 0.70. A change of insulator was 0.69 eV off for electrons, against 0.64, and 0.87 for holes, against 0.92. Without silica, both were about twice as far off as predicting no change. Against internal photoemission, the conduction edges of insulators other than silica lay 0.5 eV too low on silicon, on average, and 0.5 eV too high on germanium. Barriers for holes were 0.7 eV too high on average, and Al₂O₃'s and HfO₂'s on silicon 0.9 to 2.3 eV too high. Nine of the alloy channels weren't compared, SiGe among them. The channel's gap, which the barrier for electrons subtracts, is unchecked, as are the density, the permittivity and the bonds.", "properties": {}}, "caveats": ["The potential feels no long-range field, and it sets where the ions near the interface end up, and so the interface's dipole. Melting eight pairs again in r²SCAN moved their mean barriers by up to 0.7 eV, and the standard errors leave that out.", "A stack has a gap if r²SCAN gives it over 0.3 eV at its one k-point. The others are averaged in, and the mean is unsound if they are the majority.", "By our own rule, a cell is partly crystallised if its cations' strongest Bragg peak is over half a perfect crystal's. Glassy ones have 0.15 to 0.4 of it, and some lie between.", "The hybrid's gaps of these glasses can miss those of real films by about 2 eV either way. Silica's is 9.9 eV against a measured 8.9 (Afanas'ev and Stesmans, 2000)."], "this_stack": {"electron_barrier_ev": 1.696, "hole_barrier_ev": 4.034, "r2scan_gap_at_one_k_point_ev": 0.379}, "mean_of_all_stacks": {"electron_barrier_ev": 1.039, "hole_barrier_ev": 4.691, "percent_with_a_gap": 50.0}, "partly_crystallised": false, "strongest_bragg_peak_of_the_cations": 0.179, "mean_atom_of_the_channel_faces": {"bonds_to_insulator_anions": 2.125, "bonds_to_insulator_cations": 0.0, "bonds_along_the_face": 0.0, "share_with_under_four_bonds": 0.0}, "largest_force_left_ev_angstrom": 0.347, "quench_ps": 13.8, "structure_from_learned_potential": {"lattice_angstrom": [[10.99, 0.0, 0.0], [0.0, 10.99, 0.0], [0.0, 0.0, 33.857]], "sites_fractional": [["Si", 0.0249, 0.989, 0.412], ["Si", 0.2503, 0.164, 0.4355], ["Si", 0.9957, 0.4805, 0.4022], ["Si", 0.2844, 0.7756, 0.4049], ["Si", 0.4875, 0.984, 0.4032], ["Si", 0.7854, 0.2823, 0.4062], ["Si", 0.5397, 0.5132, 0.4056], ["Si", 0.7385, 0.7261, 0.4036], ["Ge", 0.1375, 0.36, 0.3659], ["Si", 0.3664, 0.1367, 0.371], ["Ge", 0.1287, 0.8669, 0.3648], ["Si", 0.3862, 0.6222, 0.3682], ["Ge", 0.6359, 0.3709, 0.363], ["Si", 0.8889, 0.1215, 0.3716], ["Ge", 0.6285, 0.8714, 0.3645], ["Si", 0.8836, 0.6235, 0.3635], ["Si", 0.0004, 0.2457, 0.3257], ["Ge", 0.2513, 0.0059, 0.326], ["Si", 0.0018, 0.7494, 0.3238], ["Ge", 0.2547, 0.5013, 0.3262], ["Si", 0.4966, 0.2493, 0.3266], ["Ge", 0.7573, 0.0059, 0.3269], ["Si", 0.5002, 0.7478, 0.3245], ["Ge", 0.7545, 0.5037, 0.3226], ["Si", 0.1236, 0.1264, 0.284], ["Si", 0.3764, 0.3736, 0.284], ["Si", 0.1236, 0.6264, 0.284], ["Si", 0.3764, 0.8736, 0.284], ["Si", 0.6236, 0.1264, 0.284], ["Si", 0.8764, 0.3736, 0.284], ["Si", 0.6236, 0.6264, 0.284], ["Si", 0.8764, 0.8736, 0.284], ["Si", 0.9986, 0.0014, 0.2443], ["Si", 0.2514, 0.2486, 0.2443], ["Si", 0.9986, 0.5014, 0.2443], ["Si", 0.2514, 0.7486, 0.2443], ["Si", 0.4986, 0.0014, 0.2443], ["Si", 0.7514, 0.2486, 0.2443], ["Si", 0.4986, 0.5014, 0.2443], ["Si", 0.7514, 0.7486, 0.2443], ["Ge", 0.1236, 0.3736, 0.2038], ["Si", 0.3764, 0.1264, 0.2038], ["Ge", 0.1236, 0.8736, 0.2038], ["Si", 0.3764, 0.6264, 0.2038], ["Ge", 0.6236, 0.3736, 0.2038], ["Si", 0.8764, 0.1264, 0.2038], ["Ge", 0.6236, 0.8736, 0.2038], ["Si", 0.8764, 0.6264, 0.2038], ["Si", 0.9986, 0.2486, 0.1623], ["Ge", 0.2514, 0.0014, 0.1623], ["Si", 0.9986, 0.7486, 0.1623], ["Ge", 0.2514, 0.5014, 0.1623], ["Si", 0.4986, 0.2486, 0.1623], ["Ge", 0.7514, 0.0014, 0.1623], ["Si", 0.4986, 0.7486, 0.1623], ["Ge", 0.7514, 0.5014, 0.1623], ["Si", 0.1236, 0.1264, 0.1217], ["Si", 0.3764, 0.3736, 0.1217], ["Si", 0.1236, 0.6264, 0.1217], ["Si", 0.3764, 0.8736, 0.1217], ["Si", 0.6236, 0.1264, 0.1217], ["Si", 0.8764, 0.3736, 0.1217], ["Si", 0.6236, 0.6264, 0.1217], ["Si", 0.8764, 0.8736, 0.1217], ["Si", 0.0008, 0.9967, 0.0807], ["Si", 0.2513, 0.2488, 0.0818], ["Si", 0.9978, 0.5025, 0.0817], ["Si", 0.2528, 0.7433, 0.0824], ["Si", 0.4995, 0.0007, 0.0822], ["Si", 0.7573, 0.2437, 0.0819], ["Si", 0.4976, 0.5003, 0.0812], ["Si", 0.7489, 0.7513, 0.0793], ["Ge", 0.1303, 0.3788, 0.0423], ["Si", 0.3713, 0.1202, 0.0421], ["Ge", 0.1161, 0.8546, 0.042], ["Si", 0.3808, 0.629, 0.0401], ["Ge", 0.6209, 0.3631, 0.0433], ["Si", 0.8852, 0.124, 0.0392], ["Ge", 0.6133, 0.8718, 0.0386], ["Si", 0.872, 0.6219, 0.0393], ["Si", 0.9932, 0.2736, 0.0025], ["Ge", 0.2653, 0.9603, 0.0033], ["Si", 0.0175, 0.7135, 0.9979], ["Ge", 0.2415, 0.5166, 0.9965], ["Si", 0.4848, 0.1919, 0.9888], ["Ge", 0.7222, 0.0308, 0.9995], ["Si", 0.4804, 0.7591, 0.9944], ["Ge", 0.7607, 0.4705, 0.9997], ["O", 0.4415, 0.0891, 0.9568], ["Ge", 0.7496, 0.5722, 0.5361], ["Ge", 0.5749, 0.4084, 0.8533], ["O", 0.1112, 0.8422, 0.8956], ["Ge", 0.9129, 0.0824, 0.5131], ["Ge", 0.0615, 0.5008, 0.8636], ["Ge", 0.2524, 0.3648, 0.6692], ["O", 0.533, 0.25, 0.5012], ["O", 0.9698, 0.4888, 0.8201], ["O", 0.1802, 0.8043, 0.5865], ["O", 0.2043, 0.555, 0.8466], ["O", 0.8138, 0.119, 0.7604], ["Ge", 0.1461, 0.6677, 0.6111], ["O", 0.0658, 0.1217, 0.5273], ["O", 0.6182, 0.0674, 0.5986], ["O", 0.2746, 0.3356, 0.5461], ["Ge", 0.1297, 0.6433, 0.4734], ["O", 0.3026, 0.9119, 0.6546], ["Ge", 0.8167, 0.7749, 0.7675], ["O", 0.5359, 0.0403, 0.8853], ["O", 0.6344, 0.2404, 0.917], ["Ge", 0.6781, 0.5208, 0.7756], ["Ge", 0.2517, 0.0257, 0.7791], ["Ge", 0.6201, 0.36, 0.477], ["O", 0.9573, 0.3613, 0.7328], ["O", 0.0905, 0.3606, 0.8856], ["Ge", 0.2822, 0.7798, 0.6825], ["Ge", 0.1112, 0.7939, 0.7594], ["Ge", 0.7485, 0.3555, 0.9161], ["O", 0.9519, 0.7726, 0.9587], ["O", 0.3371, 0.1385, 0.8023], ["O", 0.3626, 0.9965, 0.5795], ["O", 0.5657, 0.2063, 0.7514], ["O", 0.7501, 0.6971, 0.6275], ["O", 0.5803, 0.5202, 0.816], ["O", 0.5165, 0.4467, 0.4483], ["Ge", 0.1778, 0.4567, 0.5406], ["O", 0.7411, 0.2844, 0.6091], ["O", 0.8868, 0.388, 0.4155], ["O", 0.1213, 0.6205, 0.9822], ["O", 0.2635, 0.2745, 0.6285], ["O", 0.7659, 0.0647, 0.865], ["Ge", 0.0107, 0.3845, 0.7827], ["Ge", 0.7207, 0.2429, 0.7441], ["O", 0.7397, 0.0097, 0.9465], ["O", 0.4111, 0.4548, 0.5997], ["O", 0.6936, 0.8436, 0.7415], ["O", 0.3704, 0.8536, 0.9818], ["O", 0.3597, 0.5577, 0.7746], ["Ge", 0.3908, 0.3782, 0.9274], ["O", 0.462, 0.3288, 0.9717], ["O", 0.5425, 0.0104, 0.8005], ["Ge", 0.067, 0.2509, 0.4947], ["Ge", 0.8695, 0.5972, 0.6187], ["Ge", 0.4921, 0.1048, 0.4842], ["O", 0.7489, 0.2546, 0.6935], ["O", 0.0199, 0.7275, 0.4971], ["O", 0.6383, 0.6213, 0.4142], ["O", 0.4991, 0.7647, 0.7904], ["O", 0.7462, 0.3779, 0.7706], ["Ge", 0.0137, 0.104, 0.637], ["Ge", 0.7307, 0.3549, 0.6538], ["O", 0.3395, 0.1075, 0.4691], ["Ge", 0.9851, 0.7553, 0.9087], ["O", 0.5561, 0.6841, 0.9647], ["Ge", 0.8406, 0.9366, 0.8497], ["O", 0.1687, 0.4011, 0.7785], ["O", 0.3414, 0.2463, 0.9016], ["O", 0.8617, 0.5283, 0.5726], ["O", 0.1291, 0.0514, 0.6064], ["Ge", 0.6076, 0.6974, 0.6024], ["O", 0.9304, 0.1881, 0.4726], ["O", 0.6281, 0.1689, 0.9985], ["O", 0.9747, 0.9204, 0.4497], ["O", 0.7911, 0.7853, 0.4426], ["O", 0.0574, 0.548, 0.4392], ["O", 0.531, 0.9999, 0.5199], ["O", 0.9584, 0.9896, 0.8192], ["O", 0.8637, 0.4632, 0.6574], ["O", 0.2502, 0.6595, 0.6505], ["O", 0.057, 0.0979, 0.8935], ["O", 0.8049, 0.1564, 0.5436], ["O", 0.8634, 0.817, 0.8811], ["O", 0.5654, 0.8297, 0.5795], ["O", 0.2318, 0.7324, 0.4469], ["O", 0.1232, 0.4643, 0.6737], ["Ge", 0.1707, 0.11, 0.7103], ["O", 0.7272, 0.4133, 0.8682], ["Ge", 0.2424, 0.9385, 0.6069], ["O", 0.2235, 0.5679, 0.5062], ["O", 0.7488, 0.8527, 0.8124], ["O", 0.2958, 0.0267, 0.7287], ["Ge", 0.4975, 0.1633, 0.7964], ["O", 0.2779, 0.4725, 0.9462], ["O", 0.9986, 0.6765, 0.632], ["O", 0.9919, 0.6016, 0.8961], ["O", 0.3858, 0.8804, 0.4151], ["O", 0.7871, 0.7069, 0.5142], ["O", 0.1128, 0.6447, 0.7738], ["O", 0.9896, 0.258, 0.6497], ["Ge", 0.8863, 0.8084, 0.4842], ["O", 0.4024, 0.7491, 0.7145], ["Ge", 0.5184, 0.977, 0.5708], ["O", 0.8844, 0.3656, 0.9911], ["O", 0.1519, 0.8118, 0.7108], ["Ge", 0.952, 0.1122, 0.7868], ["O", 0.2044, 0.2618, 0.7078], ["O", 0.0555, 0.0428, 0.6838], ["O", 0.5373, 0.2638, 0.8332], ["O", 0.7282, 0.4771, 0.9478], ["Ge", 0.0269, 0.2427, 0.9132], ["O", 0.8698, 0.2546, 0.9132], ["O", 0.6154, 0.4557, 0.6587], ["O", 0.9738, 0.2512, 0.8086], ["Ge", 0.2179, 0.544, 0.7952], ["O", 0.5585, 0.0444, 0.4409], ["O", 0.2064, 0.8795, 0.7927], ["O", 0.7053, 0.2649, 0.4459], ["O", 0.1009, 0.0913, 0.7619], ["O", 0.3778, 0.4535, 0.6834], ["O", 0.6174, 0.5879, 0.5651], ["O", 0.8734, 0.0552, 0.6194], ["Ge", 0.6047, 0.8791, 0.7841], ["Ge", 0.158, 0.9862, 0.9119], ["Ge", 0.4578, 0.6597, 0.7527], ["Ge", 0.4039, 0.0997, 0.9066], ["O", 0.5853, 0.5757, 0.7373], ["O", 0.1779, 0.2756, 0.4574], ["O", 0.0461, 0.3904, 0.5184], ["O", 0.1452, 0.068, 0.4239], ["O", 0.0718, 0.2427, 0.9626], ["O", 0.1775, 0.0103, 0.9617], ["O", 0.9558, 0.8368, 0.7567], ["O", 0.8064, 0.62, 0.775], ["O", 0.1406, 0.5343, 0.5845], ["O", 0.7193, 0.4478, 0.5049], ["O", 0.4981, 0.6618, 0.6382], ["O", 0.4765, 0.454, 0.8908], ["Ge", 0.7605, 0.134, 0.592], ["Ge", 0.3819, 0.2909, 0.5862], ["Ge", 0.6733, 0.0874, 0.9074], ["O", 0.8573, 0.9349, 0.5155], ["Ge", 0.9927, 0.3818, 0.6822], ["Ge", 0.4693, 0.5048, 0.6434], ["O", 0.2959, 0.0017, 0.8867]]}, "structure_after_r2scan": {"lattice_angstrom": [[10.99, 0.0, 0.0], [0.0, 10.99, 0.0], [0.0, 0.0, 33.857]], "sites_fractional": [["Si", 0.018, 0.9911, 0.4108], ["Si", 0.2421, 0.1647, 0.4349], ["Si", 0.9834, 0.4884, 0.4044], ["Si", 0.2822, 0.7766, 0.4042], ["Si", 0.4825, 0.9854, 0.4039], ["Si", 0.781, 0.2834, 0.4074], ["Si", 0.5341, 0.5133, 0.4049], ["Si", 0.7335, 0.7245, 0.4049], ["Ge", 0.1225, 0.3783, 0.364], ["Si", 0.3625, 0.1375, 0.3703], ["Ge", 0.1256, 0.8676, 0.3652], ["Si", 0.3848, 0.6244, 0.3684], ["Ge", 0.6329, 0.3701, 0.3636], ["Si", 0.8852, 0.1243, 0.3729], ["Ge", 0.628, 0.8744, 0.3653], ["Si", 0.8779, 0.6266, 0.3626], ["Si", 0.9986, 0.2442, 0.3262], ["Ge", 0.2502, 0.0046, 0.3257], ["Si", 0.0016, 0.7491, 0.3235], ["Ge", 0.257, 0.5043, 0.3256], ["Si", 0.4958, 0.2488, 0.3263], ["Ge", 0.7578, 0.007, 0.3267], ["Si", 0.501, 0.7485, 0.3247], ["Ge", 0.7522, 0.5016, 0.3226], ["Si", 0.1236, 0.1264, 0.284], ["Si", 0.3764, 0.3736, 0.284], ["Si", 0.1236, 0.6264, 0.284], ["Si", 0.3764, 0.8736, 0.284], ["Si", 0.6236, 0.1264, 0.284], ["Si", 0.8764, 0.3736, 0.284], ["Si", 0.6236, 0.6264, 0.284], ["Si", 0.8764, 0.8736, 0.284], ["Si", 0.9986, 0.0014, 0.2443], ["Si", 0.2514, 0.2486, 0.2443], ["Si", 0.9986, 0.5014, 0.2443], ["Si", 0.2514, 0.7486, 0.2443], ["Si", 0.4986, 0.0014, 0.2443], ["Si", 0.7514, 0.2486, 0.2443], ["Si", 0.4986, 0.5014, 0.2443], ["Si", 0.7514, 0.7486, 0.2443], ["Ge", 0.1236, 0.3736, 0.2038], ["Si", 0.3764, 0.1264, 0.2038], ["Ge", 0.1236, 0.8736, 0.2038], ["Si", 0.3764, 0.6264, 0.2038], ["Ge", 0.6236, 0.3736, 0.2038], ["Si", 0.8764, 0.1264, 0.2038], ["Ge", 0.6236, 0.8736, 0.2038], ["Si", 0.8764, 0.6264, 0.2038], ["Si", 0.9986, 0.2486, 0.1623], ["Ge", 0.2514, 0.0014, 0.1623], ["Si", 0.9986, 0.7486, 0.1623], ["Ge", 0.2514, 0.5014, 0.1623], ["Si", 0.4986, 0.2486, 0.1623], ["Ge", 0.7514, 0.0014, 0.1623], ["Si", 0.4986, 0.7486, 0.1623], ["Ge", 0.7514, 0.5014, 0.1623], ["Si", 0.1236, 0.1264, 0.1217], ["Si", 0.3764, 0.3736, 0.1217], ["Si", 0.1236, 0.6264, 0.1217], ["Si", 0.3764, 0.8736, 0.1217], ["Si", 0.6236, 0.1264, 0.1217], ["Si", 0.8764, 0.3736, 0.1217], ["Si", 0.6236, 0.6264, 0.1217], ["Si", 0.8764, 0.8736, 0.1217], ["Si", 0.0006, 0.9973, 0.0809], ["Si", 0.248, 0.2516, 0.0823], ["Si", 0.9969, 0.5037, 0.0815], ["Si", 0.2499, 0.7452, 0.0827], ["Si", 0.4988, 0.0015, 0.0823], ["Si", 0.7598, 0.243, 0.0823], ["Si", 0.4935, 0.5016, 0.0809], ["Si", 0.7465, 0.7548, 0.0795], ["Ge", 0.1296, 0.3815, 0.0416], ["Si", 0.3657, 0.1213, 0.0437], ["Ge", 0.1161, 0.8594, 0.0416], ["Si", 0.3783, 0.6332, 0.0405], ["Ge", 0.6385, 0.3806, 0.0454], ["Si", 0.8898, 0.1283, 0.0388], ["Ge", 0.6135, 0.8763, 0.0377], ["Si", 0.8721, 0.6276, 0.0396], ["Si", 0.9932, 0.2786, 0.001], ["Ge", 0.2646, 0.9655, 0.0031], ["Si", 0.0153, 0.7202, 0.9979], ["Ge", 0.239, 0.524, 0.998], ["Si", 0.4794, 0.198, 0.9917], ["Ge", 0.7194, 0.0446, 0.0028], ["Si", 0.4777, 0.7625, 0.9958], ["Ge", 0.7669, 0.4813, 0.9976], ["O", 0.4448, 0.0962, 0.9591], ["Ge", 0.7369, 0.578, 0.5351], ["Ge", 0.5639, 0.4231, 0.8519], ["O", 0.1018, 0.8568, 0.8977], ["Ge", 0.9011, 0.0911, 0.5121], ["Ge", 0.0475, 0.5172, 0.8604], ["Ge", 0.2322, 0.3582, 0.6669], ["O", 0.5273, 0.2526, 0.5021], ["O", 0.9467, 0.495, 0.8203], ["O", 0.1511, 0.8124, 0.5834], ["O", 0.1763, 0.5847, 0.8391], ["O", 0.7778, 0.1358, 0.7603], ["Ge", 0.1254, 0.6733, 0.6078], ["O", 0.0546, 0.1315, 0.5251], ["O", 0.5983, 0.079, 0.5965], ["O", 0.2587, 0.3386, 0.5425], ["Ge", 0.1235, 0.6528, 0.4734], ["O", 0.2769, 0.9212, 0.651], ["Ge", 0.7853, 0.7879, 0.7651], ["O", 0.536, 0.0547, 0.8876], ["O", 0.6399, 0.2549, 0.9202], ["Ge", 0.647, 0.5393, 0.773], ["Ge", 0.2229, 0.0092, 0.7915], ["Ge", 0.6105, 0.3631, 0.4765], ["O", 0.9362, 0.3699, 0.7326], ["O", 0.0942, 0.382, 0.8842], ["Ge", 0.253, 0.7876, 0.6781], ["Ge", 0.0762, 0.7792, 0.7497], ["Ge", 0.7486, 0.3727, 0.9133], ["O", 0.9472, 0.7787, 0.9591], ["O", 0.3313, 0.157, 0.7988], ["O", 0.3394, 0.9965, 0.5757], ["O", 0.5392, 0.2298, 0.7478], ["O", 0.7289, 0.6937, 0.6266], ["O", 0.5579, 0.5367, 0.8157], ["O", 0.5052, 0.446, 0.4471], ["Ge", 0.164, 0.4611, 0.5381], ["O", 0.7212, 0.2917, 0.6068], ["O", 0.8793, 0.3919, 0.4176], ["O", 0.1189, 0.6261, 0.9832], ["O", 0.2419, 0.2787, 0.6237], ["O", 0.7689, 0.0728, 0.8692], ["Ge", 0.9901, 0.3884, 0.7828], ["Ge", 0.6936, 0.259, 0.7414], ["O", 0.7348, 0.0284, 0.9505], ["O", 0.4181, 0.4356, 0.5957], ["O", 0.6657, 0.8656, 0.7414], ["O", 0.3692, 0.8584, 0.9823], ["O", 0.3312, 0.5825, 0.7713], ["Ge", 0.3927, 0.3868, 0.9303], ["O", 0.46, 0.3365, 0.9759], ["O", 0.5658, 0.0487, 0.8032], ["Ge", 0.0554, 0.2576, 0.4916], ["Ge", 0.8503, 0.596, 0.6179], ["Ge", 0.4842, 0.1083, 0.4848], ["O", 0.7365, 0.2584, 0.6915], ["O", 0.0227, 0.7454, 0.4976], ["O", 0.6337, 0.6194, 0.4144], ["O", 0.461, 0.8065, 0.7872], ["O", 0.7176, 0.4004, 0.7644], ["Ge", 0.9955, 0.1079, 0.6367], ["Ge", 0.7163, 0.3582, 0.6524], ["O", 0.332, 0.1168, 0.4693], ["Ge", 0.9755, 0.7673, 0.908], ["O", 0.5485, 0.6795, 0.9669], ["Ge", 0.8197, 0.9408, 0.8475], ["O", 0.1488, 0.403, 0.7807], ["O", 0.338, 0.2541, 0.9064], ["O", 0.836, 0.5211, 0.573], ["O", 0.1047, 0.0597, 0.6024], ["Ge", 0.5882, 0.6991, 0.6009], ["O", 0.9183, 0.1931, 0.4704], ["O", 0.6206, 0.1814, 0.0055], ["O", 0.9585, 0.9215, 0.4468], ["O", 0.7823, 0.7738, 0.4457], ["O", 0.0411, 0.5587, 0.4411], ["O", 0.5172, 0.9998, 0.5199], ["O", 0.9277, 0.9958, 0.8151], ["O", 0.8474, 0.467, 0.6566], ["O", 0.2361, 0.666, 0.6446], ["O", 0.06, 0.1146, 0.8933], ["O", 0.791, 0.1633, 0.5419], ["O", 0.8542, 0.8254, 0.8803], ["O", 0.5457, 0.8417, 0.5857], ["O", 0.2292, 0.7337, 0.4461], ["O", 0.1074, 0.4629, 0.672], ["Ge", 0.1441, 0.1045, 0.7147], ["O", 0.7163, 0.4326, 0.8671], ["Ge", 0.2162, 0.9461, 0.6037], ["O", 0.2167, 0.5728, 0.5051], ["O", 0.7212, 0.8577, 0.813], ["O", 0.2567, 0.0173, 0.7354], ["Ge", 0.4808, 0.1859, 0.7945], ["O", 0.2775, 0.4796, 0.9487], ["O", 0.9789, 0.6774, 0.6291], ["O", 0.9859, 0.6133, 0.8965], ["O", 0.3819, 0.8823, 0.4157], ["O", 0.7959, 0.7123, 0.5184], ["O", 0.0697, 0.6209, 0.7584], ["O", 0.9667, 0.2621, 0.6486], ["Ge", 0.8821, 0.8141, 0.4848], ["O", 0.3764, 0.7643, 0.7088], ["Ge", 0.4974, 0.9837, 0.571], ["O", 0.8796, 0.3654, 0.9904], ["O", 0.1103, 0.7971, 0.6998], ["Ge", 0.9184, 0.124, 0.7843], ["O", 0.1823, 0.2555, 0.7039], ["O", 0.0417, 0.0405, 0.6806], ["O", 0.5412, 0.2787, 0.8324], ["O", 0.7317, 0.4916, 0.9468], ["Ge", 0.0295, 0.2618, 0.9102], ["O", 0.873, 0.2772, 0.9086], ["O", 0.5993, 0.456, 0.6604], ["O", 0.9394, 0.2608, 0.809], ["Ge", 0.1857, 0.5581, 0.7879], ["O", 0.5513, 0.0459, 0.4417], ["O", 0.1783, 0.8331, 0.783], ["O", 0.6957, 0.2658, 0.446], ["O", 0.0514, 0.1064, 0.7577], ["O", 0.3584, 0.4482, 0.6793], ["O", 0.5983, 0.6052, 0.5593], ["O", 0.8533, 0.0627, 0.618], ["Ge", 0.581, 0.9084, 0.784], ["Ge", 0.1537, 0.9995, 0.9127], ["Ge", 0.4248, 0.6929, 0.7515], ["Ge", 0.403, 0.1082, 0.9087], ["O", 0.5544, 0.609, 0.7377], ["O", 0.1663, 0.2796, 0.4536], ["O", 0.0331, 0.3983, 0.5144], ["O", 0.1397, 0.0644, 0.4255], ["O", 0.0709, 0.2582, 0.9605], ["O", 0.1707, 0.0192, 0.9634], ["O", 0.9248, 0.8371, 0.7508], ["O", 0.7768, 0.6344, 0.7742], ["O", 0.1231, 0.5384, 0.5813], ["O", 0.7091, 0.4577, 0.5019], ["O", 0.4773, 0.6526, 0.6342], ["O", 0.475, 0.4607, 0.8934], ["Ge", 0.7433, 0.1415, 0.5903], ["Ge", 0.3601, 0.2808, 0.5824], ["Ge", 0.6732, 0.1017, 0.9092], ["O", 0.8491, 0.9425, 0.5143], ["Ge", 0.9769, 0.3826, 0.6824], ["Ge", 0.4553, 0.4955, 0.6407], ["O", 0.2976, 0.0056, 0.8913]]}, "definitions": "The barrier for holes is the channel's valence edge less the insulator's, and that for electrons is the insulator's conduction edge less the channel's. By our own rule, the glass's valence edge passes over one filled level for every 20 anions, which in oxides usually puts it 0.2 to 0.7 eV under the highest, and with nitrogen can put it further. Its conduction edge passes over up to as many empty levels that are spread over fewer than ten atoms.", "run_times": ["r²SCAN and HSE06 on the channel's crystal in our DFT code (8 atoms): 120 s on 16 vCPUs (Intel Xeon).", "melt, quench and vibrations of the glass with PET-MAD, 6 runs (114 atoms): 2,234 to 2,953 s each on 4 vCPUs (AMD EPYC).", "r²SCAN relaxation of the glass in our DFT code, 6 runs (114 atoms): 148 to 634 s each on 16 vCPUs (AMD EPYC, Intel Xeon).", "levels of the glass in our DFT code, once with HSE06 and twice with dielectric-dependent PBE0, 6 runs (114 atoms): 408 to 4,064 s each on 16 vCPUs (AMD EPYC, Intel Xeon).", "melt and quench of the insulator on the channel with PET-MAD, 10 runs (233 atoms): 774 to 1,993 s each on 16 vCPUs (AMD EPYC, Intel Xeon).", "r²SCAN relaxation of the stack in our DFT code, 10 runs (233 atoms): 230 to 455 s each on 16 vCPUs (AMD EPYC, Intel Xeon)."]}